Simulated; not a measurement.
{"formula": "Sr2Pt4Zn3Sn", "space_group": "P-4m2", "property": "electric field gradients and quadrupole couplings", "method": {"name": "r²SCAN", "program": "dft", "known_error": "These runs use's own PAW data, which differ from the ground state's."}, "notes": ["The gradients are for atoms at rest. Vzz is the tensor's principal value of largest size. A coupling is the size of eQVzz/h, for the isotope's tabulated quadrupole moment Q (Stone, IAEA, INDC(NDS)-0833, 2021). A site's number counts its element's sites in the structure's order.", "Spin–orbit coupling is left out, which can move the gradients at and beside Pt and Sn. In our tests it moved some heavy elements' by next to nothing, and Bi's in Bi₂Se₃ by over half."], "caution": "Some of these results are doubtful; see the notes after them.", "values": {"sites": {"Sr": {"Vzz_1e21_V_per_m2": 1.56, "asymmetry": 0.73, "isotope": "87Sr", "quadrupole_coupling_size_MHz": 11.5, "highest_NQR_line_MHz": 1.83}, "Pt1": {"Vzz_1e21_V_per_m2": 20.4, "asymmetry": 0.0, "Vzz_axis": "along c"}, "Pt2": {"Vzz_1e21_V_per_m2": 21.7, "asymmetry": 0.0, "Vzz_axis": "along c"}, "Pt3": {"Vzz_1e21_V_per_m2": -14.6, "asymmetry": 0.98}, "Zn1": {"Vzz_1e21_V_per_m2": 1.43, "asymmetry": 0.0, "isotope": "67Zn", "quadrupole_coupling_size_MHz": 4.21, "highest_NQR_line_MHz": 1.26}, "Zn2": {"Vzz_1e21_V_per_m2": -5.1, "asymmetry": 0.03, "isotope": "67Zn", "quadrupole_coupling_size_MHz": 15.1, "highest_NQR_line_MHz": 4.52}, "Sn": {"Vzz_1e21_V_per_m2": -5.22, "asymmetry": 0.0}}}, "structure": {"cell": {"a": 4.345, "c": 10.734}, "sites": [["Sr", "2g", 0, 0.5, 0.2344], ["Pt", "1a", 0, 0, 0], ["Pt", "1b", 0.5, 0.5, 0], ["Pt", "2g", 0, 0.5, 0.6392], ["Zn", "1c", 0.5, 0.5, 0.5], ["Zn", "2g", 0, 0.5, 0.8752], ["Sn", "1d", 0, 0, 0.5]], "relaxed_in": "r²SCAN", "starting_structure": "a calculated one from the Alexandria database"}, "ground_state": {"method": "r²SCAN", "program": "dft", "energy_above_hull_meV_per_atom": 38, "magnetic_order": "none"}, "notes_on_the_results": {"notes": ["By Löwdin's projections in the DFT code, Pt1's d orbitals hold 9.26 electrons, and dxy + dx²−y² − (dxz + dyz)/2 − dz² is −0.08, with z along the axis of Vzz; Pt2's d orbitals hold 9.27 electrons, and dxy + dx²−y² − (dxz + dyz)/2 − dz² is −0.08, with z along the axis of Vzz; Pt3's d orbitals hold 9.23 electrons, and dxy + dx²−y² − (dxz + dyz)/2 − dz² is 0.00, with z along the axis of Vzz. These counts move charge from anions to cations, so they compare only between sites with like neighbours, and to about 0.03 electron. A positive imbalance makes Vzz more positive, but uneven p orbitals, which aren't counted, often outweigh it.", "The gradient at Pt1, Pt2 and Pt3 is what is left of large parts that cancel.", "At Sr, Zn1, Zn2 and Sn, a coarser mesh of k-points may change the gradient by up to a quarter, or by 0.04 × 10²¹ V/m² where it is small.", "We haven't compared a gradient at Pt1, Pt2 and Pt3 with measurement, so the known error doesn't cover it.", "Where the asymmetry is near 1, Vzz's sign and axis say little."]}, "run_times": {"this_property": ["r²SCAN single point with electric field gradients (10 atoms, 1,960 k-points): 1.7 min on 4 vCPUs (Intel Xeon).", "r²SCAN single point with electric field gradients on a coarser k-mesh as a check (10 atoms, 968 k-points): 3.5 min on 4 vCPUs (Intel Xeon).", "r²SCAN single point (10 atoms, 432 k-points): 49 s on 4 vCPUs (AMD EPYC).", "Together these used 24 vCPU-minutes."]}}